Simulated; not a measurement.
{"material": "amorphous Si₀.₉P₀.₁O₁.₇₆N₀.₂ on GaN", "family": "amorphous insulators on GaN and silicon carbide", "design": {"channel": "GaN", "host": "Si", "guest": "P", "share": 0.1, "nitrogen": 0.1}, "what": "one cell of amorphous Si₀.₉P₀.₁O₁.₇₆N₀.₂", "formula": "N8O70P4Si36", "method": "Quenched from the melt with the learned potential PET-MAD, which also gave the vibrations, and relaxed with its cell in r²SCAN (our DFT code). The gap with vibrations is from one snapshot, so its difference from the gap at rest is noisy. A gap is at Γ. It passes over one filled level for every 20 anions, and up to as many empty ones that are spread over fewer than ten atoms. The optical permittivity is from r²SCAN in VASP.", "check_against_measurements": {"summary": "Barriers for holes were compared with 18 photoemission values from three groups, mostly of simple oxides on GaN. A change of insulator within one group's values was 0.63 eV off, against 1.03 eV for predicting no change, but among the metal oxides alone it was hardly better than predicting no change. Barriers for electrons failed the same check (1.6 eV off, no better than no change), and oxynitrides, the interface's own dipole and the other properties are unchecked.", "properties": {"barrier for holes": {"bar": "missed, with an error in a change of 0.63 eV, where 0.5 was allowed and predicting no change gives 1.03", "least_change_taken_as_resolved": "0.65 eV"}}, "failed": {"barrier for electrons": "an error in a change of 1.63 eV, against a bar of 0.50 and 1.60 for predicting no change"}}, "known_limit": "Against 12 measured cases on GaN and SiC, ten of this method's conduction edges were within about 0.8 eV, as often high as low. MgO's was about 3 eV too low, and that of an oxide of Al and Ti 1.5 eV too high. So a change in the barrier for electrons between insulators was no better than predicting none.", "caveats": ["By our own rule, a cell is partly crystallised if its cations' strongest Bragg peak is over half a perfect crystal's. Glassy ones have 0.15 to 0.4 of it, and some lie between.", "The hybrid's gaps of these glasses can miss those of real films by about 2 eV either way. Silica's is 9.9 eV against a measured 8.9 (Afanas'ev and Stesmans, 2000), and MgO's barriers on GaN are 2.3 eV for holes and 0.1 for electrons, against a measured 1.2 and 2.8 (Supardan and colleagues, 2019)."], "quench_ps": 13.8, "partly_crystallised": false, "density_g_cm3": 2.162, "optical_permittivity_zz": 2.186, "gap_ev": {"r2scan": 5.015, "hse06": 5.956, "dielectric_dependent_pbe0": 8.651, "dielectric_dependent_pbe0_with_vibrations": 8.492}, "cations": {"P": {"anions_around": 4.0, "median_bond_angstrom": 1.57}, "Si": {"anions_around": 3.972, "median_bond_angstrom": 1.625}}, "largest_force_left_ev_angstrom": 0.04, "structure_from_learned_potential": {"lattice_angstrom": [[12.196, 0.0, 0.0], [0.0, 12.196, 0.0], [0.0, 0.0, 12.196]], "sites_fractional": [["O", 0.2902, 0.4005, 0.4199], ["Si", 0.8416, 0.5084, 0.3461], ["O", 0.0942, 0.4138, 0.4959], ["O", 0.8545, 0.1001, 0.3845], ["O", 0.4732, 0.3452, 0.7771], ["N", 0.5776, 0.3629, 0.1633], ["Si", 0.1391, 0.0164, 0.6797], ["P", 0.603, 0.0574, 0.8112], ["O", 0.9714, 0.2769, 0.3706], ["O", 0.3765, 0.512, 0.7091], ["O", 0.1406, 0.5238, 0.7761], ["Si", 0.7764, 0.5618, 0.9547], ["Si", 0.6791, 0.6624, 0.7346], ["O", 0.9052, 0.0199, 0.8308], ["Si", 0.1718, 0.6528, 0.7989], ["Si", 0.5794, 0.2344, 0.1003], ["Si", 0.8252, 0.182, 0.0738], ["Si", 0.0574, 0.5976, 0.2525], ["Si", 0.7583, 0.839, 0.3288], ["O", 0.9339, 0.7063, 0.4838], ["O", 0.5638, 0.8525, 0.5664], ["O", 0.7512, 0.8059, 0.458], ["Si", 0.2954, 0.2684, 0.4064], ["O", 0.2118, 0.0031, 0.3572], ["P", 0.5753, 0.4209, 0.0347], ["O", 0.5081, 0.0497, 0.5547], ["O", 0.6343, 0.9746, 0.7107], ["Si", 0.6344, 0.6495, 0.3483], ["Si", 0.8175, 0.9953, 0.9273], ["O", 0.0417, 0.0965, 0.2655], ["O", 0.7049, 0.9973, 0.5221], ["O", 0.5698, 0.2996, 0.9814], ["O", 0.5865, 0.5492, 0.2798], ["O", 0.9293, 0.5694, 0.2711], ["Si", 0.8349, 0.7472, 0.9288], ["Si", 0.0146, 0.8281, 0.7581], ["O", 0.502, 0.0295, 0.8671], ["O", 0.6131, 0.1743, 0.7553], ["O", 0.2687, 0.5335, 0.0686], ["O", 0.8332, 0.292, 0.7658], ["Si", 0.1823, 0.4767, 0.4198], ["Si", 0.8047, 0.6974, 0.5135], ["N", 0.6668, 0.4982, 0.0075], ["O", 0.89, 0.4516, 0.4537], ["O", 0.5386, 0.2805, 0.5766], ["N", 0.7563, 0.658, 0.6278], ["N", 0.0897, 0.7103, 0.3312], ["O", 0.1103, 0.9244, 0.772], ["O", 0.4719, 0.1643, 0.1326], ["Si", 0.9861, 0.7853, 0.3882], ["O", 0.7064, 0.0574, 0.8841], ["O", 0.6061, 0.3676, 0.3957], ["O", 0.181, 0.2216, 0.3577], ["O", 0.3844, 0.245, 0.3094], ["O", 0.2988, 0.6769, 0.2894], ["O", 0.0872, 0.4768, 0.9835], ["N", 0.2729, 0.397, 0.8911], ["O", 0.2719, 0.3268, 0.6877], ["Si", 0.7295, 0.0597, 0.404], ["Si", 0.5222, 0.7259, 0.5695], ["O", 0.9465, 0.7846, 0.8613], ["O", 0.0855, 0.6324, 0.1306], ["Si", 0.3494, 0.3975, 0.7705], ["O", 0.6941, 0.172, 0.1026], ["O", 0.0291, 0.3401, 0.8434], ["P", 0.2191, 0.6989, 0.3759], ["O", 0.2105, 0.1206, 0.7133], ["O", 0.7645, 0.4324, 0.2718], ["O", 0.1282, 0.4936, 0.2984], ["O", 0.9241, 0.8865, 0.6725], ["O", 0.9499, 0.2868, 0.5873], ["O", 0.0891, 0.7235, 0.7216], ["O", 0.8256, 0.1096, 0.6523], ["O", 0.0232, 0.0705, 0.646], ["O", 0.6722, 0.7523, 0.2732], ["Si", 0.9361, 0.1692, 0.3032], ["Si", 0.1718, 0.1093, 0.2876], ["Si", 0.2951, 0.2005, 0.652], ["Si", 0.3983, 0.6411, 0.702], ["N", 0.8522, 0.6529, 0.0265], ["O", 0.239, 0.8049, 0.4443], ["Si", 0.3573, 0.2152, 0.1807], ["Si", 0.1723, 0.9209, 0.4528], ["O", 0.3914, 0.7013, 0.5809], ["Si", 0.1513, 0.5839, 0.0294], ["O", 0.6484, 0.1645, 0.4041], ["Si", 0.8374, 0.243, 0.6433], ["O", 0.8793, 0.2092, 0.1912], ["N", 0.7344, 0.6662, 0.8573], ["O", 0.3235, 0.3205, 0.1053], ["Si", 0.6333, 0.272, 0.484], ["Si", 0.6306, 0.4229, 0.277], ["O", 0.862, 0.2691, 0.9804], ["Si", 0.8953, 0.3439, 0.8728], ["O", 0.2116, 0.6008, 0.4636], ["N", 0.5429, 0.6703, 0.7012], ["O", 0.255, 0.1274, 0.1836], ["O", 0.1599, 0.6727, 0.9308], ["O", 0.2987, 0.6901, 0.7746], ["O", 0.409, 0.1623, 0.7034], ["O", 0.7579, 0.6047, 0.4035], ["Si", 0.9129, 0.02, 0.6976], ["O", 0.8587, 0.0598, 0.0349], ["O", 0.4566, 0.4653, 0.0095], ["O", 0.5614, 0.6734, 0.4543], ["Si", 0.3279, 0.4246, 0.0208], ["O", 0.7129, 0.9628, 0.3131], ["Si", 0.5117, 0.2428, 0.7014], ["P", 0.5951, 0.9743, 0.5852], ["O", 0.7865, 0.8712, 0.9553], ["O", 0.1983, 0.9639, 0.5734], ["O", 0.0425, 0.8941, 0.4389], ["Si", 0.9778, 0.3539, 0.4778], ["O", 0.7439, 0.2843, 0.5573], ["O", 0.3074, 0.202, 0.5198], ["O", 0.8885, 0.8214, 0.3021], ["O", 0.8514, 0.4663, 0.8913], ["Si", 0.1296, 0.4257, 0.8683]]}, "structure_after_r2scan": {"lattice_angstrom": [[12.391, -0.082, 0.068], [-0.082, 12.24, 0.459], [0.068, 0.459, 12.002]], "sites_fractional": [["O", 0.2862, 0.4046, 0.4203], ["Si", 0.8444, 0.5176, 0.3336], ["O", 0.0904, 0.4122, 0.4919], ["O", 0.8615, 0.1062, 0.3956], ["O", 0.4695, 0.3337, 0.775], ["N", 0.5818, 0.3713, 0.1581], ["Si", 0.1331, 0.0149, 0.6944], ["P", 0.5959, 0.0373, 0.8142], ["O", 0.9732, 0.2872, 0.3561], ["O", 0.3779, 0.5079, 0.7066], ["O", 0.141, 0.5289, 0.7705], ["Si", 0.777, 0.553, 0.9436], ["Si", 0.6789, 0.6593, 0.7316], ["O", 0.8971, 0.0167, 0.8439], ["Si", 0.1747, 0.6566, 0.7867], ["Si", 0.5786, 0.2389, 0.1109], ["Si", 0.8182, 0.1764, 0.0764], ["Si", 0.063, 0.6127, 0.2475], ["Si", 0.7663, 0.8512, 0.3244], ["O", 0.932, 0.6992, 0.4804], ["O", 0.5697, 0.8497, 0.5605], ["O", 0.7576, 0.8068, 0.4553], ["Si", 0.29, 0.2734, 0.4112], ["O", 0.2072, 0.0079, 0.3725], ["P", 0.5697, 0.4198, 0.0202], ["O", 0.5123, 0.046, 0.5571], ["O", 0.633, 0.9616, 0.7143], ["Si", 0.6422, 0.6587, 0.3345], ["Si", 0.8081, 0.9846, 0.9403], ["O", 0.0443, 0.1046, 0.2701], ["O", 0.7081, 0.9955, 0.5252], ["O", 0.5581, 0.2967, 0.9843], ["O", 0.5953, 0.5616, 0.2664], ["O", 0.9359, 0.5849, 0.2638], ["Si", 0.8343, 0.7366, 0.9392], ["Si", 0.0126, 0.8256, 0.7698], ["O", 0.4943, 0.0017, 0.8664], ["O", 0.6051, 0.1591, 0.7591], ["O", 0.271, 0.5324, 0.0666], ["O", 0.8404, 0.292, 0.7607], ["Si", 0.1814, 0.4811, 0.4189], ["Si", 0.8038, 0.6904, 0.5069], ["N", 0.6581, 0.4905, 0.9681], ["O", 0.8892, 0.4518, 0.4431], ["O", 0.5394, 0.274, 0.574], ["N", 0.7437, 0.6404, 0.6174], ["N", 0.0916, 0.7204, 0.3279], ["O", 0.1029, 0.9214, 0.7926], ["O", 0.4747, 0.1668, 0.1538], ["Si", 0.9869, 0.7881, 0.3864], ["O", 0.6945, 0.0346, 0.8916], ["O", 0.6122, 0.3729, 0.3894], ["O", 0.1794, 0.2275, 0.3598], ["O", 0.3827, 0.25, 0.32], ["O", 0.3012, 0.7017, 0.2971], ["O", 0.0915, 0.4801, 0.9851], ["N", 0.2708, 0.397, 0.8926], ["O", 0.2716, 0.3211, 0.6942], ["Si", 0.7367, 0.0656, 0.4063], ["Si", 0.5322, 0.7218, 0.56], ["O", 0.9501, 0.7743, 0.8774], ["O", 0.0955, 0.644, 0.1209], ["Si", 0.3498, 0.3907, 0.7715], ["O", 0.6902, 0.1767, 0.1112], ["O", 0.0306, 0.3447, 0.8481], ["P", 0.2169, 0.7087, 0.3816], ["O", 0.2085, 0.1131, 0.7271], ["O", 0.7681, 0.4468, 0.2587], ["O", 0.1323, 0.5074, 0.2949], ["O", 0.9223, 0.8891, 0.6857], ["O", 0.9469, 0.2778, 0.576], ["O", 0.0867, 0.732, 0.718], ["O", 0.8231, 0.1074, 0.6583], ["O", 0.0215, 0.0747, 0.6602], ["O", 0.6827, 0.7698, 0.2636], ["Si", 0.9398, 0.1745, 0.3035], ["Si", 0.1714, 0.1153, 0.2964], ["Si", 0.2917, 0.1965, 0.662], ["Si", 0.4015, 0.637, 0.6923], ["N", 0.8413, 0.6296, 0.031], ["O", 0.2273, 0.8036, 0.4605], ["Si", 0.3603, 0.2174, 0.1927], ["Si", 0.1635, 0.9187, 0.4677], ["O", 0.403, 0.6956, 0.5644], ["Si", 0.1571, 0.5861, 0.0249], ["O", 0.6573, 0.17, 0.4031], ["Si", 0.8366, 0.2407, 0.6416], ["O", 0.8777, 0.2034, 0.1893], ["N", 0.7446, 0.6719, 0.8477], ["O", 0.3283, 0.3231, 0.1111], ["Si", 0.636, 0.2728, 0.4819], ["Si", 0.6362, 0.4345, 0.2669], ["O", 0.8591, 0.2626, 0.9764], ["Si", 0.8971, 0.3435, 0.8675], ["O", 0.2078, 0.6008, 0.4662], ["N", 0.5435, 0.6651, 0.6993], ["O", 0.259, 0.131, 0.1941], ["O", 0.1704, 0.6745, 0.9192], ["O", 0.2993, 0.6895, 0.7526], ["O", 0.4051, 0.1538, 0.7072], ["O", 0.7619, 0.6096, 0.3914], ["Si", 0.9102, 0.02, 0.7092], ["O", 0.8391, 0.0517, 0.0462], ["O", 0.454, 0.4668, 0.9972], ["O", 0.5713, 0.678, 0.4427], ["Si", 0.3274, 0.4266, 0.0191], ["O", 0.7244, 0.9765, 0.3119], ["Si", 0.5079, 0.2332, 0.7025], ["P", 0.5973, 0.9688, 0.5862], ["O", 0.7904, 0.8569, 0.9729], ["O", 0.1846, 0.9593, 0.5886], ["O", 0.0374, 0.8908, 0.4464], ["Si", 0.9765, 0.3547, 0.4667], ["O", 0.7418, 0.2852, 0.5585], ["O", 0.2976, 0.202, 0.528], ["O", 0.8945, 0.833, 0.2969], ["O", 0.8535, 0.4644, 0.8799], ["Si", 0.1301, 0.4295, 0.87]]}, "run_times": ["r²SCAN and HSE06 on the channel's crystal in our DFT code (4 atoms): 11 s on 16 vCPUs (Intel Xeon).", "melt, quench and vibrations of the glass with PET-MAD, 6 runs (118 atoms): 2,451 to 3,202 s each on 4 vCPUs (AMD EPYC).", "r²SCAN relaxation of the glass in our DFT code, 5 runs (118 atoms): 135 to 715 s each on 16 vCPUs (AMD EPYC, Intel Xeon).", "levels of the glass in our DFT code, once with HSE06 and twice with dielectric-dependent PBE0, 5 runs (118 atoms): 357 to 1,189 s each on 16 vCPUs (AMD EPYC, Intel Xeon).", "r²SCAN relaxation of the glass in our DFT code, with no result: 418 s on 16 vCPUs (Intel Xeon).", "melt and quench of the insulator on the channel with PET-MAD, 10 runs (298 atoms): 1,027 to 4,419 s each on 16 vCPUs (AMD EPYC, Intel Xeon).", "r²SCAN relaxation of the stack in our DFT code, 10 runs (388 atoms): 448 to 1,323 s each on 16 vCPUs (AMD EPYC, Intel Xeon)."]}